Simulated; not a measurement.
{"formula": "MnTiO3", "space_group": "Pnma", "property": "infrared spectrum", "method": {"name": "r²SCAN+U (U = 1.7 eV on Mn and 1.4 eV on Ti), from the harmonic vibrations at Γ and the Born charges, with those charges from Berry phases, and with the electronic permittivity in HSE06", "program": "dft", "known_error": "In our tests of r²SCAN on 200 measured infrared and Raman lines of 41 crystals, half of the frequencies were within 1.6% and nine in ten within 7%, soft ones worst, but no intensity was compared with a measurement; none of those tests was on a magnet."}, "notes": ["In our tests HSE06's electronic permittivity was 5% below the measured one in MnO, and 7 to 25% below PBEsol+U's in four oxides.", "By symmetry, the optical modes are 7Ag + 5B1g + 7B2g + 5B3g, seen in Raman spectra alone; 9B1u + 7B2u + 9B3u, seen in infrared spectra alone; and 8Au, seen in neither.", "Only a few kinds of bond are examined in naming a mode's motion, so it may also stretch others.", "The lines are at their harmonic, transverse frequencies, and a negative one is imaginary. Stability away from Γ wasn't calculated. Intensities are areas, averaged over directions and for a mole of the formula as it's written. A relative one has the largest as 100, and is null where symmetry forbids the line. Brackets give the direction of the field that is absorbed. Only the main shares of the kinetic energy are given.", "The remaining notes are on the crystal's structure and ground state.", "A real form can lie above another if it is made at high pressure or temperature. DFT can also misrank two forms, as r²SCAN puts rutile above anatase, and hcp Co above bcc.", "In our tests on oxides of divalent Mn or Ni, the gap in r²SCAN with a U was mostly too narrow, by up to 1.8 eV.", "r²SCAN+U can choose the wrong magnetic order, or give one to a crystal that really has none."], "caution": "Some of these results are doubtful; see the notes after them.", "values": {"infrared_active_lines": 25, "strongest_line_cm-1": null, "as_calculated_for_the_unstable_structure": {"strongest_line_cm-1": 143, "its_intensity_km_per_mol": 1252, "total_intensity_km_per_mol": 9179, "highest_polar_longitudinal_frequency_cm-1": 779, "lines": [{"frequency_cm-1": -72, "symmetry": "B2u (∥ b)", "relative_intensity": 99, "raman_active": false, "kinetic_energy": "O 77%, Mn 16%"}, {"frequency_cm-1": 85, "symmetry": "B3u (∥ a)", "relative_intensity": 91, "raman_active": false, "kinetic_energy": "Mn 34%, Ti 33%, O 32%"}, {"frequency_cm-1": 107, "symmetry": "Au", "relative_intensity": null, "raman_active": false, "kinetic_energy": "Ti 72%, Mn 18%"}, {"frequency_cm-1": 109, "symmetry": "B1u (∥ c)", "relative_intensity": 79, "raman_active": false, "kinetic_energy": "Mn 44%, Ti 28%, O 27%"}, {"frequency_cm-1": 110, "symmetry": "B2u (∥ b)", "relative_intensity": 9, "raman_active": false, "kinetic_energy": "Ti 96%", "motion": "stretches Ti–O"}, {"frequency_cm-1": 115, "symmetry": "Au", "relative_intensity": null, "raman_active": false, "kinetic_energy": "Ti 72%, Mn 22%"}, {"frequency_cm-1": 136, "symmetry": "Ag", "relative_intensity": null, "raman_active": true, "kinetic_energy": "Mn 74%, O 26%"}, {"frequency_cm-1": 137, "symmetry": "Au", "relative_intensity": null, "raman_active": false, "kinetic_energy": "Ti 56%, Mn 33%"}, {"frequency_cm-1": 143, "symmetry": "B3u (∥ a)", "relative_intensity": 100, "raman_active": false, "kinetic_energy": "Ti 41%, Mn 37%, O 23%", "motion": "stretches Ti–O"}, {"frequency_cm-1": 144, "symmetry": "B3g", "relative_intensity": null, "raman_active": true, "kinetic_energy": "Mn 89%"}, {"frequency_cm-1": 153, "symmetry": "B1u (∥ c)", "relative_intensity": 83, "raman_active": false, "kinetic_energy": "Ti 46%, Mn 38%, O 17%", "motion": "stretches Ti–O"}, {"frequency_cm-1": 153, "symmetry": "B2u (∥ b)", "relative_intensity": 59, "raman_active": false, "kinetic_energy": "Ti 66%, O 19%", "motion": "stretches Ti–O"}, {"frequency_cm-1": 160, "symmetry": "Au", "relative_intensity": null, "raman_active": false, "kinetic_energy": "O 74%, Mn 23%"}, {"frequency_cm-1": 161, "symmetry": "B2g", "relative_intensity": null, "raman_active": true, "kinetic_energy": "Mn 96%"}, {"frequency_cm-1": 166, "symmetry": "Ag", "relative_intensity": null, "raman_active": true, "kinetic_energy": "Mn 69%, O 31%"}, {"frequency_cm-1": 189, "symmetry": "B1g", "relative_intensity": null, "raman_active": true, "kinetic_energy": "Mn 82%, O 18%"}, {"frequency_cm-1": 194, "symmetry": "B1u (∥ c)", "relative_intensity": 10, "raman_active": false, "kinetic_energy": "Mn 48%, O 36%, Ti 17%"}, {"frequency_cm-1": 198, "symmetry": "B2g", "relative_intensity": null, "raman_active": true, "kinetic_energy": "Mn 95%"}, {"frequency_cm-1": 205, "symmetry": "B3u (∥ a)", "relative_intensity": 25, "raman_active": false, "kinetic_energy": "Mn 57%, O 31%"}, {"frequency_cm-1": 224, "symmetry": "B1g", "relative_intensity": null, "raman_active": true, "kinetic_energy": "O 88%"}, {"frequency_cm-1": 244, "symmetry": "B3u (∥ a)", "relative_intensity": 5, "raman_active": false, "kinetic_energy": "O 82%"}, {"frequency_cm-1": 248, "symmetry": "B2u (∥ b)", "relative_intensity": 21, "raman_active": false, "kinetic_energy": "O 62%, Mn 31%"}, {"frequency_cm-1": 250, "symmetry": "B2g", "relative_intensity": null, "raman_active": true, "kinetic_energy": "O 96%"}, {"frequency_cm-1": 252, "symmetry": "Ag", "relative_intensity": null, "raman_active": true, "kinetic_energy": "Mn 54%, O 46%"}, {"frequency_cm-1": 288, "symmetry": "Au", "relative_intensity": null, "raman_active": false, "kinetic_energy": "O 91%"}, {"frequency_cm-1": 305, "symmetry": "B3g", "relative_intensity": null, "raman_active": true, "kinetic_energy": "O 89%"}, {"frequency_cm-1": 309, "symmetry": "Ag", "relative_intensity": null, "raman_active": true, "kinetic_energy": "O 100%"}, {"frequency_cm-1": 313, "symmetry": "B1u (∥ c)", "relative_intensity": 3, "raman_active": false, "kinetic_energy": "O 78%"}, {"frequency_cm-1": 321, "symmetry": "B3u (∥ a)", "relative_intensity": 15, "raman_active": false, "kinetic_energy": "O 53%, Ti 45%"}, {"frequency_cm-1": 327, "symmetry": "B1u (∥ c)", "relative_intensity": 11, "raman_active": false, "kinetic_energy": "O 67%, Ti 18%"}, {"frequency_cm-1": 359, "symmetry": "B1g", "relative_intensity": null, "raman_active": true, "kinetic_energy": "O 96%"}, {"frequency_cm-1": 365, "symmetry": "B3u (∥ a)", "relative_intensity": 3, "raman_active": false, "kinetic_energy": "O 59%, Ti 24%, Mn 18%"}, {"frequency_cm-1": 376, "symmetry": "B2g", "relative_intensity": null, "raman_active": true, "kinetic_energy": "O 97%"}, {"frequency_cm-1": 399, "symmetry": "B1u (∥ c)", "relative_intensity": 29, "raman_active": false, "kinetic_energy": "Ti 76%, O 21%", "motion": "stretches Ti–O"}, {"frequency_cm-1": 412, "symmetry": "Au", "relative_intensity": null, "raman_active": false, "kinetic_energy": "Ti 80%, O 19%", "motion": "stretches Ti–O"}, {"frequency_cm-1": 418, "symmetry": "B2u (∥ b)", "relative_intensity": 20, "raman_active": false, "kinetic_energy": "Ti 89%", "motion": "stretches Ti–O"}, {"frequency_cm-1": 419, "symmetry": "Ag", "relative_intensity": null, "raman_active": true, "kinetic_energy": "O 98%"}, {"frequency_cm-1": 424, "symmetry": "Au", "relative_intensity": null, "raman_active": false, "kinetic_energy": "O 89%", "motion": "stretches Ti–O"}, {"frequency_cm-1": 445, "symmetry": "B1u (∥ c)", "relative_intensity": 0, "raman_active": false, "kinetic_energy": "O 94%"}, {"frequency_cm-1": 448, "symmetry": "B2u (∥ b)", "relative_intensity": 2, "raman_active": false, "kinetic_energy": "O 98%", "motion": "stretches Ti–O"}, {"frequency_cm-1": 463, "symmetry": "B3u (∥ a)", "relative_intensity": 5, "raman_active": false, "kinetic_energy": "O 52%, Ti 44%", "motion": "stretches Ti–O"}, {"frequency_cm-1": 468, "symmetry": "Ag", "relative_intensity": null, "raman_active": true, "kinetic_energy": "O 100%"}, {"frequency_cm-1": 468, "symmetry": "B3g", "relative_intensity": null, "raman_active": true, "kinetic_energy": "O 100%"}, {"frequency_cm-1": 474, "symmetry": "B2g", "relative_intensity": null, "raman_active": true, "kinetic_energy": "O 98%"}, {"frequency_cm-1": 482, "symmetry": "B1u (∥ c)", "relative_intensity": 3, "raman_active": false, "kinetic_energy": "Ti 65%, O 28%"}, {"frequency_cm-1": 495, "symmetry": "B2u (∥ b)", "relative_intensity": 21, "raman_active": false, "kinetic_energy": "O 100%", "motion": "stretches Ti–O"}, {"frequency_cm-1": 496, "symmetry": "B3g", "relative_intensity": null, "raman_active": true, "kinetic_energy": "O 100%", "motion": "stretches Ti–O"}, {"frequency_cm-1": 503, "symmetry": "B1g", "relative_intensity": null, "raman_active": true, "kinetic_energy": "O 100%", "motion": "stretches Ti–O"}, {"frequency_cm-1": 507, "symmetry": "B3u (∥ a)", "relative_intensity": 19, "raman_active": false, "kinetic_energy": "O 81%, Ti 18%", "motion": "stretches Ti–O"}, {"frequency_cm-1": 510, "symmetry": "Au", "relative_intensity": null, "raman_active": false, "kinetic_energy": "O 100%", "motion": "stretches Ti–O"}, {"frequency_cm-1": 515, "symmetry": "B2g", "relative_intensity": null, "raman_active": true, "kinetic_energy": "O 100%"}, {"frequency_cm-1": 525, "symmetry": "Ag", "relative_intensity": null, "raman_active": true, "kinetic_energy": "O 100%", "motion": "stretches Ti–O"}, {"frequency_cm-1": 536, "symmetry": "B1u (∥ c)", "relative_intensity": 20, "raman_active": false, "kinetic_energy": "O 99%", "motion": "stretches Ti–O"}, {"frequency_cm-1": 567, "symmetry": "B3u (∥ a)", "relative_intensity": 1, "raman_active": false, "kinetic_energy": "O 56%, Ti 44%"}, {"frequency_cm-1": 690, "symmetry": "B1g", "relative_intensity": null, "raman_active": true, "kinetic_energy": "O 98%", "motion": "stretches Ti–O"}, {"frequency_cm-1": 755, "symmetry": "B2g", "relative_intensity": null, "raman_active": true, "kinetic_energy": "O 100%", "motion": "stretches Ti–O"}, {"frequency_cm-1": 775, "symmetry": "B3g", "relative_intensity": null, "raman_active": true, "kinetic_energy": "O 100%", "motion": "stretches Ti–O"}]}}, "structure": {"cell": {"a": 5.35, "b": 7.494, "c": 5.158}, "sites": [["Mn", "4c", 0.0527, 0.25, 0.4874], ["Ti", "4a", 0, 0, 0], ["O", "4c", 0.4545, 0.25, 0.6146], ["O", "8d", 0.1946, 0.5602, 0.6904]], "relaxed_in": "r²SCAN+U (U = 1.7 eV on Mn and 1.4 eV on Ti)", "starting_structure": "a calculated one from the Materials Project"}, "ground_state": {"method": "r²SCAN+U", "program": "dft", "energy_above_hull_meV_per_atom": 51, "magnetic_order": "antiferromagnetic"}, "notes_on_the_results": {"notes": ["The second strongest line, at 72i cm⁻¹, is 99% as strong as the strongest, so a small error could make them change places. No line or strength counts as a value, since the structure is unstable.", "The Born charges, as means over directions and each element's atoms, are 2.45 for Mn, 6.62 for Ti and −3.02 for O. A line's dipole needn't follow from the mean Born charges, since their principal values run from −5.13 to −1.84 for O.", "An imaginary frequency means that in r²SCAN+U the crystal would distort along that vibration. Moving the atoms along the vibration at 72i cm⁻¹ would lower the space group to Pna2_1.", "The remaining notes are on the crystal's structure and ground state.", "The crystal lies 51 meV per atom above another structure of this formula, a measured one (COD 9007384) in space group R-3."]}, "run_times": {"this_property": ["r²SCAN+U finite-difference Γ-point phonons with their ground state (20 atoms, 72 k-points, spin-polarised): 6.2 min on 16 vCPUs (AMD EPYC).", "r²SCAN+U single point with Berry-phase polarisation, 18 runs (20 atoms, 144 k-points, spin-polarised): 17 to 46 s each on 16 vCPUs, summing to 9.4 min.", "HSE06 single point (20 atoms, 24 k-points, spin-polarised): 27 s on 16 vCPUs (AMD EPYC).", "HSE06 DFPT permittivity and Born charges with their ground state (20 atoms, 24 k-points, further k-points of its own for the field's response, spin-polarised): 6.0 min on 32 vCPUs (AMD EPYC).", "Together these used 7.5 vCPU-hours."]}}